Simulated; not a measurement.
{"formula": "CeIn3", "space_group": "Pm-3m", "property": "relaxed structure and ground state", "method": {"name": "PBE0", "program": "dft", "in_general": "The crystal is relaxed with density functional theory in a plane-wave PAW code, using PBE0, a hybrid functional with a quarter of exact exchange, with spin. DFT starts from a learned potential's guess (PET-MAD or PET-OMat) where that lies near the starting structure, and from the starting structure too where the guess goes far. A few collinear magnetic orders are tried wherever a moment survives, and the relaxation keeps the starting symmetry unless such an order lowers it. All this is at 0 K, for perfectly ordered crystals, without zero-point energy, spin–orbit coupling, a Hubbard U or long-range dispersion forces. Here r²SCAN relaxes each crystal first and searches its magnetic orders. PBE0 then relaxes it again on a coarser k-mesh, and its energy is corrected to the usual mesh by the change that r²SCAN shows between the two. In HSE06, where we tested it, that leaves an error of about 2 meV per atom in an insulator, and up to 20 in a metal. Where both functionals give a crystal no moments and a gap of over 0.15 eV, and r²SCAN shows that the coarser mesh displaces its structure, that is corrected in the same way.", "caveats": ["Elemental Ce has several states of the f electrons in PBE0, and we haven't checked that the lowest is found. So a formation energy is less sure than usual."]}, "notes": ["Ce's 4f electrons are in the valence. Functionals often place such levels poorly, and we haven't tested PBE0 on them.", "PBE0 began from r²SCAN's result, and ran on a coarser k-mesh. Its energy is corrected to the usual mesh by the change that r²SCAN shows between the two, which in a metal leaves it uncertain by 5 to 20 meV per atom.", "Elemental Ce has several states of the f electrons in PBE0, and we haven't checked that the lowest is found. So a formation energy is less sure than usual."], "values": {"volume_Å3_per_atom": 26.33, "density_g_per_cm3": 7.64, "formation_energy_eV_per_atom": -0.618, "band_gap_eV": 0.0, "magnetic_order": "antiferromagnetic", "net_spin_moment_μB_per_formula_unit": 0.0, "largest_atomic_spin_moment_μB": 1.02}, "structure": {"cell": {"a": 4.722}, "sites": [["Ce", "1a", 0, 0, 0], ["In", "3c", 0, 0.5, 0.5]], "relaxed_in": "PBE0", "starting_structure": "a measured one from the Crystallography Open Database", "before_relaxation": {"space_group": "Pm-3m", "cell": {"a": 4.691}, "sites": [["Ce", "1a", 0, 0, 0], ["In", "3c", 0, 0.5, 0.5]]}}, "measured": ["Measured at an unlisted temperature: a = 4.691 Å (Moshopoulou et al., Acta Crystallographica B, 2006; COD 2100455). The relaxed volume is 2.0% larger."], "notes_on_the_results": {"notes": ["Relaxed CeIn₃: space group Pm-3m, 4 atoms in the primitive cell, 26.33 Å³ per atom, 7.64 g/cm³", "Neighbours: Ce has 12 In at 3.34 Å [cuboctahedron]. In has 4 Ce at 3.34 Å and 8 In at 3.34 Å [cuboctahedron].", "Formation energy: −0.618 eV per atom, from double hcp Ce (space group P6_3/mmc, ferromagnetic in the lowest state that our search found in PBE0; PBE0 puts this form 16 meV per atom lower than fcc Ce) and tetragonal In (space group I4/mmm).", "Magnetism: antiferromagnetic, with no net moment. Spins are opposed in 2/3 of the Ce–Ce pairs at 4.72 Å and in 2/3 at 6.68 Å. The spins form alternating (110) layers, 3.3 Å apart. The moments within atomic spheres, whose radii are about 0.4 of each atom's shortest bond and so grow with it, are Ce ±1.02 μB. r²SCAN searched the magnetic orders from five collinear starts, and its best with opposed spins was then relaxed in PBE0, as were parallel spins. In PBE0 it lies 9.3 meV per Ce below them, give or take 80 on these k-meshes, which is too little to rank them. In r²SCAN itself, the best order with opposed spins lies 9.7 meV per Ce below parallel spins.", "The d or f electrons can settle in several states. Started with a U on them, they end 217 meV per atom lower than from the usual start, before PBE0 moves any atom, and that state is given. The U itself isn't in the result.", "This state strains the crystal by up to 0.3%, which is averaged out in the structure above.", "r²SCAN had relaxed the crystal to 25.90 Å³ per atom.", "Band gap (PBE0): none, so it is a metal."]}, "run_times": {"this_calculation": ["r²SCAN single point, 14 runs: from 5 s (4 atoms, 500 k-points, light settings) to 99 s (8 atoms, 432 k-points, spin-polarised) on 4 vCPUs (AMD EPYC), summing to 9.1 min.", "r²SCAN relaxation (4 atoms, 500 k-points, spin-polarised, 5 steps): 42 s on 4 vCPUs (AMD EPYC).", "r²SCAN relaxation, 2 runs (spin-polarised, 4 steps): 28 s (8 atoms, 432 k-points) and 32 s (4 atoms, 2,048 k-points) on 16 vCPUs (AMD EPYC).", "PBE0 single point, 4 runs (8 atoms, 128 k-points, spin-polarised): 2.0 to 11 min each on 16 vCPUs (AMD EPYC), summing to 21 min.", "PBEsol+U single point, 4 runs (8 atoms, 3×3×3 k-mesh, spin-polarised): 4 to 6 s each on 4 vCPUs (AMD EPYC), summing to 19 s.", "PBEsol+U search for the lowest filling of the orbitals, 2 runs (8 atoms, 3×3×3 k-mesh, spin-polarised, light settings): 7 to 22 s each on 4 vCPUs (AMD EPYC).", "PBE0 relaxation, 2 runs (8 atoms, 128 k-points, spin-polarised, 4 steps): 7.9 to 20 min each on 16 vCPUs.", "Together these used 14 vCPU-hours."]}}